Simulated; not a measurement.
{"formula": "AlP", "space_group": "F-43m", "property": "an insulator's band gap by Slater's half-occupation idea, a semilocal stand-in for GW", "method": {"name": "the DFT-1/2 method, starting from the crystal as relaxed in r²SCAN", "program": "VASP 6.6.1; Quantum ESPRESSO 7.5 for the free atoms' tabulated potentials", "run_in": "PBEsol-1/2", "in_general": "Ferreira, Marques and Teles's method (2008) adds to PBEsol the change in an atom's potential on losing half an electron, cut off to give the widest gap. It is self-consistent, without spin–orbit coupling. Against Tran and Blaha's measured gaps (2017), ours average 0.3 eV too wide for 32 semiconductors (at worst 1.0), and too narrow for five wide-gap oxides (0.5), seven wide-gap halides (1.0), and copper(I) oxide and halides (0.9). Quantum ESPRESSO's atomic code gives that change in the potential, and VASP the levels. Our own scripts trim the change, add it to the PAW data, choose the shells and radii, and find the band edges.", "caveats": ["Its base functional and its rule for d shells were kept here partly because the alternatives overshot measured gaps further, and this crystal may have been among those compared."]}, "values": {"band_gap_in_PBEsol-1/2_in_eV": 3.03, "excess_of_the_least_direct_gap_over_the_band_gap_in_PBEsol-1/2_in_eV": 1.39}, "structure": {"cell": {"a": 5.479}, "sites": [["Al", "4a", 0, 0, 0], ["P", "4c", 0.25, 0.25, 0.25]], "relaxed_in": "r²SCAN", "starting_structure": "a measured one from the Crystallography Open Database"}, "notes_on_the_results": {"notes": ["Band gap in PBEsol-1/2, by VASP, on the structure that r²SCAN gave: 3.03 eV, indirect, from Γ to X. The least direct gap is 4.42 eV, at Γ.", "In plain PBEsol, the valence top's projection on the atoms' orbitals is 92% P p. Half an electron was taken from P 3p.", "The radius was scanned on a coarser k-mesh, where plain PBEsol gives a gap of 1.43 eV. With P 3p's potential cut off at 1.69, 1.98 and 2.31 Å, the gap is 2.84, 3.02 and 2.77 eV, so 1.95 Å was taken, at the peak of a curve through those.", "With the correction, the projection is 93% P p at the valence top, and 37% P d, 35% Al p and 28% P s at the conduction bottom.", "Band gap in r²SCAN itself, by our DFT code in the ground state: 1.93 eV, indirect, from Γ to X."]}, "run_times": {"this_calculation": ["VASP, PBEsol-1/2 ground state and band-edge search, with the coarser runs that choose the correction (2 atoms, 6×6×6 k-mesh): 27 s on 16 vCPUs (AMD EPYC)."]}}